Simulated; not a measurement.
{"formula": "NbVMn", "space_group": "Imma", "property": "magnetic ground state among collinear orders", "method": {"name": "r²SCAN", "program": "dft", "known_error": "On metals of V to Ni other than oxides and halides in our tests, it told rightly whether a magnet has a net moment or is an antiferromagnet in 82 of 96, made strong magnets' net moments 14% too large on average, and gave moments to 13 of 22 that have no magnetic order. Its competing phases and elements may have used any of our builds. Put on one zero, their energies agreed within 0.13 meV per atom in nine of ten, but about one magnetic run in fifty ended in another state."}, "notes": ["The moments are spins alone, and a site's is that within a sphere whose radius is about 0.4 of its atom's shortest bond.", "Plain r²SCAN's moments in the antiferromagnetic metals that we tested were about right where the measured ones are large, but 1 to 2 μB too high where those are about 2 μB or less. Plain r²SCAN also gives moments, small or large, to many metals that have no magnetic order."], "caution": "Some of these results are doubtful; see the notes after them.", "structure": {"cell": {"a": 4.947, "b": 5.068, "c": 6.935}, "sites": [["Nb", "4e", 0, 0.25, 0.6271], ["V", "4c", 0.25, 0.25, 0.25], ["Mn", "4a", 0, 0, 0]], "relaxed_in": "r²SCAN", "starting_structure": "a calculated one from the Alexandria database"}, "values": {"magnetic_order": "antiferromagnetic", "kind_of_order_is_decided_in_this_method": true, "net_moment_μB_per_formula_unit": 0.0, "site_moments_μB": {"Nb": [0.11, -0.11], "V": [1.0, -1.0, 0.0], "Mn": [2.16, -2.16]}, "list_of_orders": [{"order": "the ground state's order (spins opposed in all of the Mn–V pairs at 2.48 Å, none of the Mn–Mn pairs at 2.52 Å and half at 4.28 Å)", "energy_meV_per_magnetic_atom": -10.5}, {"order": "Mn opposed to V (spins opposed in all of the Mn–V pairs at 2.48 Å, none of the Mn–Mn pairs at 2.52 Å and none at 4.28 Å) (0.9 μB on V)", "energy_meV_per_magnetic_atom": 0}, {"order": "spins opposed in none of the Mn–Mn pairs at 2.52 Å and all at 4.28 Å (no moment on V)", "energy_meV_per_magnetic_atom": 12.3}]}, "ground_state": {"method": "r²SCAN", "program": "dft", "energy_above_hull_meV_per_atom": 48}, "notes_on_the_results": {"notes": ["By their coarse meshes of k-points, the list's energies can be several meV off.", "Spins are opposed in all of the Mn–V pairs at 2.48 Å and in none of the Mn–Mn pairs at 2.53 Å.", "This is the lowest state found from 20 collinear starts. The list's distances and energies, per magnetic atom, are from rougher runs with fewer k-points, on the structure relaxed from parallel spins. With the two compared states relaxed and with the full k-points, this state lies 14.3 meV per magnetic atom below the state that parallel spins led to. Some spins of a parallel start turned over by themselves, so there is no relaxed parallel state to compare with. The list leaves out further states, from +72 up. The atoms that count as magnetic here are half of the V and all of the Mn.", "In its magnetic order, a distortion strains the crystal by up to 0.4%, which is averaged out in the structure that is given."]}}